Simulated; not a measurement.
{"formula": "C13H16N4O2", "space_group": "P2_12_12", "property": "band gap", "method": {"name": "HSE06, without phonons or spin–orbit coupling, but for the values that name the coupling", "program": "dft", "known_error": "In our tests on crystals of molecules or rare-gas atoms, HSE06's gap was 2 to 4.6 eV narrower than our G₀W₀'s and 3.8 narrower than one measured band gap, though 0.3 above one edge of absorption."}, "notes": ["HSE06's band edges were sought on its k-mesh, at points where the ground state's bands lie at or near their edges, and where its own levels pointed to a narrower gap. So a place that symmetry doesn't fix is usually taken from those bands, and is only rough.", "Coordinates of k are in the reciprocal axes of the conventional cell."], "values": {"band_gap_eV": 4.96, "gap_type": "direct", "valence_top_at": "near k = (0.33, 0, 0)", "conduction_bottom_at": "near k = (0.33, 0, 0)", "least_direct_gap_eV": 4.96, "band_gap_with_spin_orbit_eV": 4.96}, "structure": {"cell": {"a": 10.262, "b": 13.089, "c": 4.507}, "sites": [["C", "2a", 0, 0, 0.0049], ["C", "4c", 0.0859, 0.6696, 0.1741], ["C", "4c", 0.0978, 0.7655, 0.047], ["C", "4c", 0.2021, 0.8274, 0.1273], ["C", "4c", 0.2089, 0.2881, 0.6686], ["C", "4c", 0.2196, 0.933, -0.0021], ["C", "4c", 0.2293, 0.1914, 0.5508], ["H", "4c", 0.0071, 0.6191, 0.1079], ["H", "4c", 0.0264, 0.7915, 0.8868], ["H", "4c", 0.0627, 0.5359, 0.5736], ["H", "4c", 0.1, 0.9715, 0.6227], ["H", "4c", 0.1248, 0.3331, 0.6025], ["H", "4c", 0.1616, 0.1597, 0.3897], ["H", "4c", 0.2003, 0.4327, 0.1618], ["H", "4c", 0.2497, 0.9855, 0.1738], ["O", "2a", 0, 0, 0.2819], ["O", "2b", 0, 0.5, 0.6998], ["N", "4c", 0.1062, 0.9716, 0.8477], ["N", "4c", 0.1693, 0.6324, 0.3749]], "relaxed_in": "r²SCAN+rVV10", "starting_structure": "a measured one from the Crystallography Open Database"}, "ground_state": {"method": "r²SCAN+rVV10", "program": "dft", "energy_above_hull_meV_per_atom": 162, "band_gap_eV": 3.89, "magnetic_order": "none"}, "notes_on_the_results": {"notes": ["The valence bands are as high at the zone-boundary point k = (0, 0, 0.5), to within 0.01 eV.", "Spin–orbit coupling doesn't change the gap in r²SCAN on this structure, and so is taken not to change HSE06's.", "The remaining notes are on the crystal's structure and ground state.", "Its volume ends 5% smaller than in the measured structure from which it began. The calculation leaves out thermal and zero-point expansion."]}, "run_times": {"this_property": ["HSE06 single point with band energies (70 atoms, 8 k-points, bands at 6 k-points): 91 s on 16 vCPUs (Intel Xeon).", "r²SCAN single point (70 atoms, 16 k-points): 31 s on 4 vCPUs (Intel Xeon).", "r²SCAN single point (70 atoms, 72 k-points): 29 s on 16 vCPUs (Intel Xeon).", "r²SCAN single point with band energies, 3 runs (70 atoms, 16 k-points): from 18 s (bands at 7 k-points) to 61 s (bands at 47 k-points) on 16 vCPUs (Intel Xeon), summing to 1.8 min.", "r²SCAN+SOC single point with band energies (70 atoms, 16 k-points, with a search for the band edges over many further k-points): 3.9 min on 16 vCPUs (Intel Xeon).", "Together these used 2.1 vCPU-hours.", "Of these, the runs added for a study of the band edges with spin–orbit coupling (methods run: r²SCAN, r²SCAN+SOC) used 1.7 vCPU-hours.", "A calculation may also rest on runs that weren't added for it."]}}